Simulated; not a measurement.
{"formula": "La5SnSe4", "space_group": "I4/m", "property": "Mössbauer parameters", "of": {"nucleus": "119Sn"}, "method": {"name": "r²SCAN+rVV10", "program": "our DFT code", "known_error": "In our tests its isomer shifts missed 27 measured ones by 0.12 mm/s on average, and its splittings were typically a quarter off, and too large for tin(II)."}, "notes": ["The parameters are for atoms at rest. Velocities are for the γ ray of 23.87 keV. The splitting has the sign of eQVzz, for the excited level's tabulated quadrupole moment Q of −132 mb (Stone, IAEA, INDC(NDS)-0833, 2021).", "The isomer shift is against CaSnO₃ or SnO₂, from the density at the nucleus by a straight line that is fitted to the measured shifts of 27 sites. How well it ranks similar crystals hasn't been tested.", "Spin–orbit coupling is left out, which can move the gradients at and beside Sn. In our tests it moved some heavy elements' by next to nothing, and Bi's in Bi₂Se₃ by over half."], "structure": {"cell": {"a": 9.788, "c": 6.189}, "sites": [["La", "2a", 0, 0, 0], ["La", "8h", 0.195, 0.3982, 0], ["Sn", "2b", 0, 0, 0.5], ["Se", "8h", 0.1029, 0.6995, 0]], "relaxed_in": "r²SCAN+rVV10", "starting_structure": "a calculated one from the Alexandria database"}, "values": {"sites": {"Sn": {"isomer_shift_mm_per_s": 2.01, "quadrupole_splitting_mm_per_s": -0.28, "Vzz_1e21_V_per_m2": 3.36, "asymmetry": 0, "Vzz_axis": "along c (towards a neighbouring La)"}}}, "ground_state": {"method": "r²SCAN+rVV10", "program": "our DFT code", "energy_above_hull_meV_per_atom": 2, "magnetic_order": "none"}, "repeats": [{"of": "a Mössbauer calculation", "report": ["Mössbauer parameters of ¹¹⁹Sn, by VASP in r²SCAN+rVV10, for the crystal at rest and without moments. Every atom is held where it was in our DFT code's calculation of the quadrupole splitting.", "Sn: quadrupole splitting −0.25 mm/s, from Vzz = +3.04 along c (towards a neighbouring La) and η = 0.", "Vzz is in 10²¹ V/m², and the splitting is for Q = −132 mb.", "Spin–orbit coupling is left out, which can move the gradients at and beside Sn.", "By ABINIT in r²SCAN, with every atom held where it was in our DFT code's calculation, the isomer shift of ¹¹⁹Sn is +2.03 mm/s at Sn. ABINIT freezes the core electrons, so it has a straight-line calibration of its own, which misses 27 measured sites by 0.12 mm/s on average.", "ABINIT's shift is for our DFT code's structure, and comes from a line of its own, fitted to nearly the same measured crystals. It leaves out the dispersion correction. The number of sites follows from the structure, which the repeat holds, so it isn't checked."]}], "notes_on_the_results": {"notes": ["By Löwdin's projections, Sn's valence shell holds 1.36 s and 3.21 p electrons, of which the p orbital along the axis of Vzz holds 1.04 electrons, and the two across it 1.09 each on average. These counts move charge from anions to cations, so they compare only between sites with like neighbours, and to about 0.03 electron. In our tests an imbalance of under 0.2 electron followed the gradient poorly. In a few test crystals an s electron was worth about +3.6 mm/s of shift, and a p electron −0.4."]}, "run_times": {"this_property": ["Our DFT code, r²SCAN+rVV10 single point with electric field gradients, 2 runs (10 atoms): 20 s (768 k-points) and 27 s (1,296 k-points) on 16 vCPUs (AMD EPYC).", "Our DFT code, r²SCAN+rVV10 single point (10 atoms, 320 k-points): 17 s on 16 vCPUs (AMD EPYC).", "Together these used 17 vCPU-minutes."]}}